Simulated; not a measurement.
{"formula": "ZrTe2S6", "space_group": "C2/m", "property": "orbital make-up of the electronic states", "method": {"name": "r²SCAN+rVV10, with Löwdin's projections of the states", "program": "our DFT code", "known_error": "In our tests on 61 crystals, our DFT code and VASP agreed within 0.05 eV on a centre and 1 point on a share nine times in ten, but another choice of orbitals often changes a share by 10 to 60% of itself, and typically moves a centre by 0.1 eV, or by 0.3 for an early metal's d and 0.7 for a metal's p."}, "notes": ["Our DFT code projects the states on free atoms' orbitals, made orthogonal by Löwdin's method, and our own script averages over energy, so counts and shares are approximate.", "A shell's centre is the mean energy of the middle 80% of its filled states, over all its element's atoms, and its marks are the means around their 10% and 90% points. Its count includes its share of the bonds, so a formally empty shell has one too.", "Energies are from the valence-band top, and states are counted down to −17 eV. A shell may have gaps between its marks, so its centre is a mean and needn't be a level. Weight in a distant band can pull a mark far out, and the centre too.", "The shares of the highest filled and the lowest empty state are means over any states that are degenerate with them. Those within 0.3 eV can differ, since a flatter band nearby can outweigh that state.", "The rest of the states lies in shells that aren't named, such as most elements' outer s, or in no orbital, as between the atoms. Most metals' empty p shells aren't projected on, so their neighbours' counts and shares take in part of that weight.", "These states are calculated without spin–orbit coupling, which would split Te 5p.", "The remaining notes are on the crystal's structure and ground state.", "Without spin–orbit coupling, a narrow gap in r²SCAN+rVV10 of a compound of Sb, Te, Hg or Tl can be too wide as well as too narrow."], "values": {"filled_shells": {"Zr 4d": {"electrons_per_atom": 2.6, "centre_eV": null, "lower_mark_eV": null, "upper_mark_eV": -1.1}, "Te 5s": {"electrons_per_atom": 2.0, "centre_eV": -11.32, "lower_mark_eV": -15.2, "upper_mark_eV": -1.8}, "Te 5p": {"electrons_per_atom": 3.0, "centre_eV": null, "lower_mark_eV": null, "upper_mark_eV": -3.4}, "S 3p": {"electrons_per_atom": 4.5, "centre_eV": -2.69, "lower_mark_eV": -5.4, "upper_mark_eV": -0.9}}, "shares_within_0.3_eV_of_the_valence_band_top_percent": {"S 3p": 77, "Te 5s": 14, "Zr 4d": 5, "Te 5p": 1, "the rest": 2}, "shares_within_0.3_eV_of_the_conduction_band_bottom_percent": {"Zr 4d": 34, "Te 5p": 32, "S 3p": 23, "the rest": 11}, "shares_of_the_highest_filled_state_percent": {"S 3p": 84, "Te 5s": 14, "the rest": 2}, "shares_of_the_lowest_empty_state_percent": {"Te 5p": 48, "S 3p": 27, "Zr 4d": 10, "the rest": 15}}, "structure": {"cell": {"a": 12.099, "b": 3.748, "c": 10.623, "beta": 113.85}, "sites": [["Zr", "2a", 0, 0, 0], ["Te", "4i", 0.3335, 0, 0.669], ["S", "4i", -0.0046, 0, 0.24], ["S", "4i", 0.336, 0, 0.4157], ["S", "4i", 0.3385, 0, 0.9173]], "relaxed_in": "r²SCAN+rVV10", "starting_structure": "a calculated one from the Alexandria database"}, "ground_state": {"method": "r²SCAN+rVV10", "program": "our DFT code", "energy_above_hull_meV_per_atom": 103, "magnetic_order": "none"}, "notes_on_the_results": {"notes": ["Part of Zr 4d lies far down, among the s bands, which pull its lower mark down to −10.7 eV, and can pull its centre too, which comes out at −3.54 eV, so neither is given as a value.", "Part of Te 5p lies far down, among the s bands, which pull its lower mark down to −12.7 eV, and can pull its centre too, which comes out at −5.68 eV, so neither is given as a value."]}, "run_times": {"this_property": ["Our DFT code, r²SCAN+rVV10 single point with density of states (9 atoms, 7×7×7 k-mesh, 16×16×16 k-mesh for the density of states): 58 s on 16 vCPUs (AMD EPYC)."]}}